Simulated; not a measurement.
{"formula": "LiFeAs2O7", "space_group": "C2", "property": "magnetocrystalline anisotropy and orbital moments", "method": {"name": "r²SCAN with spin–orbit coupling, in the projected form, by second variation", "program": "dft", "known_error": "On insulators with first-row d³ or high-spin d⁵ ions in our tests, it missed the measured anisotropy by up to 0.35 meV per magnetic atom. On eight of those in the DFT code, second variation missed by up to 0.13 meV, which was half of that crystal's measured value, and gave the wrong sign for one with a tiny anisotropy. r²SCAN has no unique form for spins that can tilt. On 60 random magnets with small cells, in the DFT code but with older PAW data and coarser k-meshes, the spin–orbit part in its multicollinear form, which we trust less, differed from the projected form's by a median of 21%, and had the other sign for 6. In the projected form, second variation came within 10% of self-consistent runs for 56 of the 58 of those that had both."}, "notes": ["These values belong to the calculated collinear order, which may well not be the real one, and another order would have others.", "In the calculated order, spins are opposed in all of the Fe–Fe pairs at 4.76 Å and in none at 5.34 Å. The real crystal's pattern can be another.", "The anisotropy is for 0 K, and includes the dipolar energy. We haven't tested the orbital moments against measurements.", "An element's sites are numbered as they come in the structure.", "The remaining notes are on the crystal's structure and ground state.", "In our tests on oxides, the gap in r²SCAN with a U missed measured ones by 0.5 eV on average, and was about as often too wide as too narrow.", "r²SCAN+U can choose the wrong magnetic order, or give one to a crystal that really has none."], "caution": "Some of these results are doubtful; see the notes after them.", "values": {"anisotropy_constant_MJ_per_m3": 0.054, "anisotropy_energy_meV_per_magnetic_atom": 0.043, "easy_axis": "b", "hard_axis": "[−0.35 0 1]", "direction_is_clear_of_the_known_error": false, "orbital_moments_μB": {"spins along b": {"Fe": 0.013}, "spins along [1 0 0.92]": {"Fe": 0.014}}}, "structure": {"cell": {"a": 6.698, "b": 8.316, "c": 4.759, "beta": 104.14}, "sites": [["Li", "2a", 0, 0, 0], ["Fe", "2a", 0, 0.6231, 0], ["As", "4c", 0.2164, 0.2864, 0.4078], ["O", "2b", 0, 0.2065, 0.5], ["O", "4c", 0.1073, 0.8063, 0.2759], ["O", "4c", 0.169, 0.4666, 0.2564], ["O", "4c", 0.251, 0.6429, 0.8251]], "relaxed_in": "r²SCAN+U (U = 2.5 eV on Fe)", "starting_structure": "a calculated one from the Materials Project"}, "ground_state": {"method": "r²SCAN+U", "program": "dft", "energy_above_hull_meV_per_atom": 0, "magnetic_order": "antiferromagnetic"}, "notes_on_the_results": {"notes": ["Spin–orbit coupling is added to the collinear state by second variation. In r²SCAN the spin moments within atomic spheres are Fe ±3.93, O2 ±0.07, O3 ±0.09, O4 ±0.08 μB. This calculation leaves out the U, so its moments and gap differ from the ground state's. Without spin–orbit coupling, and on a rough k-mesh, the gap is about 2.4 eV.", "The easiest direction comes out as b. Spins along [1 0 0.92] cost 0.043 meV per magnetic atom more, and along [−0.35 0 1], the hardest, 0.142. The barrier between the first two is K = 0.054 MJ/m³. K is less than semilocal functionals usually miss by in an insulator, so which direction is easier isn't settled.", "In meV per magnetic atom, the energy along [1 0 0.92] less that along b is made of +0.0219 from spin–orbit coupling in second variation and +0.0210 from the dipolar fields between the atoms (without a sample's shape). Half the change in each element's spin–orbit energy is Li +0.0000, Fe +0.0052, As +0.0125, O +0.0049. That splits what two elements cause together equally between them, and would add up to the first part if second order were exact.", "Orbital moments are means over a site's atoms, projected on orthogonalised (Löwdin) atomic orbitals, in second variation, and positive where parallel to the atom's spin.", "The dipolar part is summed over the spin density of the run without spin–orbit coupling. It leaves out each atom's field on itself, taking an atom to be all the points that lie nearest to it. With touching spheres as the atoms, it would be +0.0205 meV per magnetic atom, in place of +0.0210.", "In its projected form, r²SCAN sees the spin density only along the direction that is being tested, so a tilt of the spins away from that direction has no exchange field.", "The finest k-mesh has 360 points, with a smearing of 0.05 eV. The directions are compared by their free energies at that smearing. The PAW data and the cutoff, of 594 eV, are the defaults of the DFT code."]}, "run_times": {"this_property": ["r²SCAN single point (22 atoms, 45 k-points, spin-polarised): 25 s on 4 vCPUs (Intel Xeon).", "NumPy and SciPy, dipolar sum over the spin density: 15 s on 4 vCPUs (Intel Xeon).", "r²SCAN single point with force-theorem magnetic anisotropy, continued from the converged state (22 atoms, 45 k-points, 360-point k-mesh for the non-self-consistent bands, spin-polarised): 6.0 min on 4 vCPUs (Intel Xeon).", "Together these used 26 vCPU-minutes."]}}